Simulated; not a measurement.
{"material": "amorphous In₅₆Sn₃₀Ga₁₄ oxide", "family": "amorphous oxide semiconductors", "design": {"base": "In", "second": "Sn", "second_percent": 30, "third": "Ga", "third_percent": 14, "fourth": null, "fourth_percent": 0}, "nominal_atomic_percent": {"Ga": 5.28, "In": 21.13, "O": 62.26, "Sn": 11.32}, "method": "One cell of this glass, which learned potentials quenched from the melt and DFT then relaxed. One cell's values scatter about the glass's. Springs kept the hot anions from pairing. So fast a quench leaves more disorder than a real glass has, and the composition may really crystallise or unmix. VASP then calculated the cells in r²SCAN+rVV10 at one k-point, without spin. A cell counts as relaxed if no force is over 0.15 eV/Å. A learned potential proposes how the ions follow a strain or a field, and directions in which it slides are pinned. That can leave one cell's modulus a fifth too high. The moduli are Voigt's averages, an upper bound. Neighbours are counted within 1.32 times the cation's usual distance to its three nearest anions, and their means are over the cations. The mean bond length averages each kind of bond's median. The formation energy is from the elements' crystals and molecules, whose runs had their own cutoff and k-meshes, with no correction. The electrons' responses are plain r²SCAN's. ε∞ is from our DFT code, by perturbation theory on a 3×3×3 mesh, with the cells as VASP had relaxed them. The ions' part of κ is VASP's, with Born charges from a finite field at one k-point. The spectrum is VASP's, of independent electrons on a 3×3×3 mesh, with the empty bands raised by HSE06's shift. Tauc's line is fitted where α is 30,000 to 200,000 per cm, and no gap is given where it ends well below the cells' lowest transitions. The index is at 633 nm, from our DFT code's ε∞, with that spectrum's dispersion.", "check_against_measurements": {"summary": "Against measurements on dense films and bulk glasses of oxides and oxynitrides, this method's mean error, and its root-mean-square error in a change, were: density 1% low and 5% (45 cases); Young's modulus 18% low and 21% (29 cases); index 1% high and 3% (34 cases); dielectric constant κ 3% low and 37% (76 cases); Tauc gap 13% low and 23% (31 cases, and 1 with no value). Over amorphous materials of all sorts, they were 1% high and 2% for 50 bond lengths, and 1% high and 13% for 53 coordination numbers. No formation energy or thermal conductivity was compared. Those cases had ε∞ from VASP's finite field at one k-point, so the index and κ with our DFT code's ε∞ haven't been compared with measurements.", "properties": {"density": {"bar": "met", "least_change_taken_as_resolved": "12%"}, "Young's modulus": {"bar": "missed, with an error in a change of 21% (23% among films), against a bar of 11% and 64% for predicting no change", "least_change_taken_as_resolved": "26%"}, "refractive index": {"bar": "missed, with an error in a change of 4.1% among films, against a bar of 3.5% and 19% for predicting no change", "least_change_taken_as_resolved": "7%"}, "dielectric constant κ": {"bar": "missed, with an error in a change of 37% (45% among films), against a bar of 15% and 90% for predicting no change", "least_change_taken_as_resolved": "57%"}, "mean bond length": {"bar": "missed, with an error in a change of 2.7% among films, against a bar of 2% and 22% for predicting no change", "least_change_taken_as_resolved": "4%"}, "mean coordination number": {"bar": "missed, with an error in a change of 13% (15% among films), against a bar of 10% and 69% for predicting no change", "least_change_taken_as_resolved": "17%"}}}, "atoms_in_the_cell": {"Ga": 6, "In": 20, "O": 61, "Sn": 11}, "density_g_per_cm3": 6.644, "youngs_modulus_gpa": 103.874, "mean_coordination": 5.459, "mean_bond_length_angstrom": 2.095, "formation_energy_ev_per_atom": -1.793, "static_dielectric_constant": 16.02, "refractive_index": 2.172, "bulk_modulus_gpa": 93.197, "shear_modulus_gpa": 39.519, "electronic_dielectric_constant": 4.419, "hse06_gap_between_levels_at_gamma_ev": 2.111, "failures": [], "structure_from_the_learned_potential": {"cubic_cell_side_angstrom": 10.788, "positions_angstrom": {"Ga": [[4.853, 0.722, 7.143], [1.929, 10.096, 6.763], [0.272, 10.01, 4.189], [3.961, 8.291, 8.235], [8.827, 7.391, 3.987], [3.973, 8.347, 2.038]], "In": [[9.692, 4.654, 8.402], [3.638, 5.584, 0.607], [9.312, 1.663, 2.594], [1.79, 1.717, 8.933], [6.06, 5.576, 3.179], [6.906, 8.946, 8.879], [4.5, 10.632, 0.133], [4.816, 3.312, 9.448], [6.647, 9.503, 2.844], [3.508, 0.156, 3.845], [0.485, 3.841, 0.452], [7.46, 3.784, 0.481], [10.311, 2.153, 6.576], [5.127, 8.052, 5.487], [10.13, 10.196, 9.1], [6.428, 5.932, 8.473], [1.518, 6.883, 5.603], [1.589, 3.517, 3.646], [3.95, 2.576, 1.719], [7.096, 2.999, 7.214]], "O": [[7.717, 0.386, 3.447], [2.357, 7.392, 1.234], [1.238, 8.356, 3.841], [3.061, 1.326, 0.051], [8.849, 3.86, 6.53], [8.644, 1.903, 8.37], [0.488, 5.942, 7.655], [10.031, 6.591, 5.434], [7.666, 5.989, 4.496], [1.393, 5.606, 10.331], [8.691, 9.299, 7.324], [9.837, 5.989, 2.983], [5.162, 1.144, 2.633], [5.386, 3.675, 3.957], [1.796, 10.737, 5.032], [5.96, 4.775, 6.736], [7.266, 7.227, 10.098], [5.175, 3.924, 0.743], [5.07, 2.496, 7.532], [8.298, 10.101, 10.093], [10.264, 8.089, 9.185], [2.948, 3.198, 5.199], [2.453, 4.113, 1.571], [6.899, 3.976, 9.242], [4.336, 5.571, 9.369], [0.005, 3.502, 4.978], [0.485, 1.769, 10.687], [4.8, 9.172, 9.537], [10.651, 3.256, 2.314], [10.744, 0.074, 2.491], [2.33, 1.632, 2.744], [4.767, 6.661, 1.921], [2.477, 7.491, 8.929], [10.485, 7.485, 1.002], [1.029, 9.86, 10.463], [3.035, 5.788, 6.685], [5.671, 7.683, 7.563], [4.508, 9.026, 3.707], [9.462, 9.061, 4.487], [8.241, 1.921, 0.684], [2.788, 3.522, 9.117], [3.448, 8.824, 6.545], [6.918, 8.966, 4.943], [3.13, 0.377, 7.817], [7.448, 5.39, 1.648], [2.987, 10.013, 1.773], [9.951, 0.635, 5.205], [8.454, 6.267, 7.86], [8.005, 7.968, 2.349], [9.388, 4.872, 10.566], [8.077, 3.107, 3.61], [6.385, 0.058, 8.062], [7.384, 1.424, 5.83], [1.805, 5.683, 3.867], [0.532, 0.411, 7.744], [5.686, 1.512, 10.358], [0.771, 8.58, 6.657], [0.383, 3.207, 8.161], [4.709, 6.231, 4.656], [5.505, 9.22, 1.218], [4.95, 0.707, 5.278]], "Sn": [[1.455, 0.47, 1.177], [7.491, 1.076, 9.717], [8.263, 10.36, 5.55], [0.843, 6.878, 2.607], [8.567, 6.785, 0.773], [2.287, 5.386, 8.491], [6.377, 1.884, 4.114], [4.315, 4.503, 5.641], [1.103, 7.798, 10.348], [9.875, 7.548, 7.252], [9.186, 4.623, 4.61]]}}, "structure_relaxed_by_dft": {"cubic_cell_side_angstrom": 10.768, "positions_angstrom": {"Ga": [[4.856, 0.709, 7.135], [1.916, 10.086, 6.75], [0.269, 10.004, 4.181], [3.935, 8.269, 8.213], [8.82, 7.38, 3.985], [3.973, 8.329, 2.012]], "In": [[9.649, 4.651, 8.401], [3.629, 5.576, 0.59], [9.305, 1.651, 2.625], [1.8, 1.711, 8.919], [6.042, 5.561, 3.163], [6.878, 8.937, 8.883], [4.51, 10.635, 0.151], [4.813, 3.296, 9.453], [6.637, 9.477, 2.842], [3.499, 0.138, 3.83], [0.476, 3.831, 0.451], [7.457, 3.774, 0.505], [10.303, 2.158, 6.575], [5.118, 8.023, 5.473], [10.112, 10.179, 9.061], [6.397, 5.918, 8.458], [1.557, 6.925, 5.597], [1.578, 3.513, 3.651], [3.949, 2.602, 1.771], [7.077, 2.991, 7.199]], "O": [[7.704, 0.384, 3.435], [2.357, 7.382, 1.226], [1.236, 8.34, 3.826], [3.078, 1.363, 0.061], [8.827, 3.856, 6.525], [8.671, 1.871, 8.332], [0.461, 5.935, 7.647], [10.013, 6.575, 5.424], [7.636, 5.985, 4.489], [1.381, 5.589, 10.318], [8.678, 9.292, 7.321], [9.831, 5.957, 2.978], [5.161, 1.117, 2.609], [5.341, 3.648, 3.913], [1.793, 10.73, 5.019], [5.944, 4.761, 6.713], [7.241, 7.215, 10.078], [5.177, 3.919, 0.752], [5.052, 2.49, 7.532], [8.296, 10.084, 10.087], [10.227, 8.069, 9.179], [2.93, 3.173, 5.21], [2.442, 4.128, 1.585], [6.917, 3.952, 9.224], [4.34, 5.557, 9.342], [10.768, 3.493, 4.977], [0.488, 1.766, 10.653], [4.766, 9.19, 9.503], [10.641, 3.228, 2.31], [10.73, 0.06, 2.471], [2.321, 1.629, 2.75], [4.772, 6.644, 1.897], [2.457, 7.461, 8.915], [10.469, 7.471, 1.011], [1.04, 9.85, 10.425], [3.025, 5.768, 6.679], [5.651, 7.68, 7.546], [4.5, 8.994, 3.695], [9.447, 9.051, 4.497], [8.256, 1.916, 0.695], [2.795, 3.513, 9.088], [3.394, 8.757, 6.499], [6.904, 8.951, 4.945], [3.135, 0.354, 7.812], [7.438, 5.394, 1.647], [2.984, 9.996, 1.757], [9.926, 0.662, 5.172], [8.41, 6.258, 7.834], [8.009, 7.967, 2.341], [9.368, 4.875, 10.558], [8.045, 3.115, 3.596], [6.404, 0.062, 8.042], [7.362, 1.429, 5.818], [1.814, 5.671, 3.887], [0.534, 0.428, 7.714], [5.707, 1.512, 10.34], [0.741, 8.584, 6.652], [0.403, 3.233, 8.158], [4.678, 6.208, 4.633], [5.52, 9.198, 1.196], [4.938, 0.701, 5.263]], "Sn": [[1.46, 0.478, 1.166], [7.516, 1.089, 9.707], [8.248, 10.348, 5.557], [0.859, 6.844, 2.604], [8.554, 6.783, 0.764], [2.245, 5.354, 8.465], [6.362, 1.87, 4.094], [4.294, 4.486, 5.63], [1.092, 7.79, 10.331], [9.841, 7.528, 7.24], [9.164, 4.623, 4.61]]}}, "run_times": ["r²SCAN response to a field in our DFT code, 4 runs (98 to 101 atoms): 25 to 31 s each on one H100."]}